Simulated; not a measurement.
{"formula": "Th3N4", "space_group": "R-3m", "property": "relaxed structure and ground state", "method": {"name": "MS2", "program": "VASP 6.6.1", "in_general": "The crystal is relaxed with density functional theory in VASP, a plane-wave PAW code, using MS2, a meta-GGA functional, with spin. DFT starts from a learned potential's guess (PET-MAD or PET-OMat) where that lies near the starting structure, and from the starting structure too where the guess goes far. A few collinear magnetic orders are tried wherever a moment survives, and the relaxation keeps the starting symmetry unless such an order lowers it. All this is at 0 K, for perfectly ordered crystals, without zero-point energy, spin–orbit coupling, a Hubbard U or long-range dispersion forces. VASP gives the energies, forces and stresses, and our own optimiser moves the atoms and the cell, with the stress corrected for the finite cutoff. In our tests, runs on one structure settled in states up to 0.17 eV per atom apart, and volumes were up to 8% too small."}, "notes": ["Thorium has no stable isotope, so this crystal is radioactive."], "values": {"volume_Å3_per_atom": 16.59, "density_g_per_cm3": 10.75, "formation_energy_eV_per_atom": -1.606, "band_gap_eV": 1.54, "least_direct_gap_eV": 2.02, "magnetic_order": "none"}, "structure": {"cell": {"a": 3.856, "c": 27.057}, "sites": [["Th", "3a", 0, 0, 0], ["Th", "6c", 0, 0, 0.2222], ["N", "6c", 0, 0, 0.1323], ["N", "6c", 0, 0, 0.377]], "relaxed_in": "MS2", "starting_structure": "a measured one from the Crystallography Open Database", "before_relaxation": {"space_group": "R-3m", "cell": {"a": 3.875, "c": 27.39}, "sites": [["Th", "3a", 0, 0, 0], ["Th", "6c", 0, 0, 0.2221], ["N", "6c", 0, 0, 0.132], ["N", "6c", 0, 0, 0.3766]]}}, "measured": ["Measured at an unlisted temperature: a = 3.875 Å and c = 27.390 Å (Bowman and Arnold, Acta Crystallographica B 27, 243, 1971; COD 2107066). The relaxed volume is 2.2% smaller. In the measured cell, the relaxed fractional coordinates put every atom within 0.02 Å of its measured place."], "notes_on_the_results": {"notes": ["Relaxed Th₃N₄: space group R-3m, 7 atoms in the primitive cell, 16.59 Å³ per atom, 10.75 g/cm³", "Neighbours: Th1 has 6 N at 2.52 Å and 12 Th (6 at 3.74 and 6 at 3.86 Å) [ThN₆ octahedron, angles 80 to 100°]. Th2 has 7 N (3 at 2.30, 1 at 2.43 and 3 at 2.88 Å) and 12 Th (6 at 3.74 and 6 at 3.86 Å). N1 has 4 Th (3 at 2.30 and 1 at 2.43 Å). N2 has 6 Th (3 at 2.52 and 3 at 2.88 Å).", "Formation energy: −1.606 eV per atom, from fcc Th (space group Fm-3m) and N₂ molecules.", "Magnetism: no moments survive from a start with parallel spins.", "Band gap (MS2): 1.54 eV, indirect, from a point near k = (0.34, 0.34, 0) to the zone-boundary point k = (0, 0.5, 1). The least direct gap is 2.02 eV, at a point near k = (0.27, 0.36, 1). Here k is in the reciprocal axes of the conventional cell."]}, "run_times": {"this_calculation": ["VASP, MS2 single point, 2 runs (7 atoms): 57 s (49 k-points, spin-polarised, light settings) and 1.8 min (242 k-points) on 4 vCPUs (AMD EPYC).", "The learned potential PET-OMat, finite-difference Hessian to precondition DFT's relaxation (7 atoms): 6 s on 4 vCPUs (Intel Xeon).", "VASP, MS2 relaxation (7 atoms, 49 k-points, 4 steps): 1.9 min on 4 vCPUs (AMD EPYC).", "VASP, MS2 single point with band energies (7 atoms, 100 k-points, bands at 112 k-points): 6.8 min on 4 vCPUs (AMD EPYC).", "Together these used 46 vCPU-minutes."]}}